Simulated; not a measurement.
{"formula": "Ta4C2AsP", "space_group": "P-6m2", "property": "Bader charges", "method": {"name": "r²SCAN, with Bader's analysis of the density", "program": "our DFT code", "known_error": "In our tests on over 100 crystals, our DFT code's and VASP's mean charges of an element differed by 0.01 e in the median, and by about 0.3 e at most, in perchlorates, where our DFT code's match a calculation with all the electrons."}, "notes": ["Sites are numbered by element in the order of the structure's list, and are given only where an element's atoms differ by 0.05 e or more.", "A Bader charge is not an oxidation state: in a salt it's usually smaller, and in an alloy it also counts how the atoms share the space.", "Our own script averages the atoms' charges, and gives any maximum of the density on a bond between two like atoms of a non-metal or metalloid to those atoms.", "Electrons between the atoms, as in an electride, count as an atom's unless the density has a maximum there.", "The values leave out spin–orbit coupling."], "structure": {"cell": {"a": 3.312, "c": 11.646}, "sites": [["Ta", "2g", 0, 0, 0.3525], ["Ta", "2h", "1/3", "2/3", 0.1592], ["C", "2i", "2/3", "1/3", 0.254], ["As", "1a", 0, 0, 0], ["P", "1d", "1/3", "2/3", 0.5]], "relaxed_in": "r²SCAN", "starting_structure": "a calculated one from the Open Quantum Materials Database"}, "values": {"mean_charges_e": {"Ta": 1.64, "C": -2.0, "As": -1.2, "P": -1.37}, "charges_of_unlike_sites_e": {"Ta1": 1.67, "Ta2": 1.62}, "mean_basin_volumes_Å3": {"Ta": 12.2, "C": 11.7, "As": 20.0, "P": 18.4}}, "ground_state": {"method": "r²SCAN", "program": "our DFT code", "energy_above_hull_meV_per_atom": 14, "magnetic_order": "none"}, "run_times": {"this_property": ["Our DFT code, r²SCAN single point with Bader charges (8 atoms, 1,125 k-points): 28 s on 4 vCPUs (AMD EPYC)."]}}